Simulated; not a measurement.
{"formula": "Cs4PaU3S12", "space_group": "Im-3m", "property": "relaxed structure and formation energy", "method": {"name": "r²SCAN+rVV10", "program": "dft", "known_error": "On compounds of Pa to Cm in our tests, with or without rVV10, it missed over 50 measured formation enthalpies by 0.07 to 0.08 eV per atom and 147 volumes by 2.2% on average. Its competing phases and elements may have used any of our builds. Put on one zero, their energies agreed within 0.13 meV per atom in nine of ten, but about one magnetic run in fifty ended in another state."}, "notes": ["A learned potential took the relaxation's first steps, and DFT finished it. No distortion of lower symmetry was looked for, except any that an order of spins or orbitals brings, so the crystal may be unstable against one.", "The values with spin–orbit coupling rest on a further run, with no atom moved and the spins started along c. All the others leave it out. With Pa to Cm we haven't tested the coupling's effect on the formation energy against measurement, and it can differ much between functionals and between programs.", "The hull is built from a list of measured and predicted phases of these elements, in the same method. Most of those were relaxed by a learned potential and then loosely by DFT, which in a few left the potential's cell as it was.", "In our tests the cohesive energies of Th to Cm missed by up to 1 eV per atom.", "A label such as S1 counts that element's sites, in the structure's order.", "The formation energy is relative to bcc Cs, tetragonal Pa, α-U and orthorhombic S₈.", "Our list of phases has no other structure of this formula, so none was compared.", "Few compounds of Pa have been made, so a missing competing phase is likelier than usual.", "A partly filled 5f shell has several states in r²SCAN, and a calculation can end in one that is up to 0.1 eV per atom above the lowest, with another gap and another ranking of the magnetic orders.", "The moments on uranium are the spins alone, without the orbital moment, which opposes the spin and is usually as large or larger. The real moments on uranium, and their order, may be quite different, or they may vanish.", "Protactinium and uranium have no stable isotopes, so this crystal is radioactive.", "Whether the band gap is direct is left open, since the calculated cell, of 40 atoms, is nearly 8 copies of a smaller one, whose bands it folds together. r²SCAN puts the filled 5f levels of uranium too high and the empty ones too low, so the real gap may be much wider than r²SCAN's.", "With spin–orbit coupling a gap in r²SCAN+rVV10 is usually too narrow, so it needn't be nearer the real one than the gap without.", "r²SCAN+rVV10 can choose the wrong magnetic order, or give one to a crystal that really has none."], "caution": "Some of these results are doubtful; see the notes after them.", "values": {"formation_energy_eV_per_atom": -1.714, "energy_above_hull_meV_per_atom": 0, "cohesive_energy_eV_per_atom": 4.96, "band_gap_eV": 1.01, "density_g_per_cm3": 5.39, "volume_Å3_per_atom": 28.65, "magnetic_order": "antiferromagnetic", "kind_of_order_is_decided_in_this_method": false, "net_moment_μB_per_formula_unit": 0.0, "formation_energy_with_spin_orbit_eV_per_atom": -1.727, "band_gap_with_spin_orbit_eV": 0.76, "dimensions_of_bonding": 3, "is_polar": false, "nearest_neighbours_Å": {"U–S": 2.61, "Pa–S": 2.63, "Cs–S": 3.7}, "neighbours": {"Cs": "12 S at 3.70 Å [CsS₁₂ cuboctahedron]", "Pa": "6 S at 2.63 Å [PaS₆ octahedron]", "U": "6 S (2 at 2.61 and 4 at 2.62 Å) [US₆ octahedron]", "S1": "2 U at 2.62 Å (180° apart) and 4 Cs at 3.70 Å", "S2": "1 U at 2.61 Å, 1 Pa at 2.63 Å and 4 Cs at 3.70 Å"}, "lowest_mixture_of_other_formulas": [{"formula": "Cs4U3S10", "space_group": "I4/mmm", "share_of_atoms": 0.51, "formation_energy_eV_per_atom": -1.594, "structure_is_from": "Alexandria"}, {"formula": "CsPaS3", "space_group": "Pm-3m", "share_of_atoms": 0.25, "formation_energy_eV_per_atom": -1.846, "structure_is_from": "Alexandria"}, {"formula": "CsU2S5", "space_group": "Immm", "share_of_atoms": 0.24, "formation_energy_eV_per_atom": -1.702, "structure_is_from": "Alexandria"}], "energy_above_that_mixture_meV_per_atom": -31}, "structure": {"cell": {"a": 10.465}, "sites": [["Cs", "8c", 0.25, 0.25, 0.25], ["Pa", "2a", 0, 0, 0], ["U", "6b", 0, 0.5, 0.5], ["S", "12d", 0.25, 0, 0.5], ["S", "12e", 0.251, 0, 0]], "relaxed_in": "r²SCAN+rVV10", "before_relaxation": {"source": "a calculated one from the Alexandria database", "space_group": "Im-3m", "cell": {"a": 10.548}, "sites": [["Cs", "8c", 0.25, 0.25, 0.25], ["Pa", "2a", 0, 0, 0], ["U", "6b", 0, 0.5, 0.5], ["S", "12d", 0.25, 0, 0.5], ["S", "12e", 0.2509, 0, 0]]}}, "notes_on_the_results": {"notes": ["Through its 6 S, Pa shares corners with 6 U. Through its 6 S, U shares corners with 2 Pa and 4 U (U–S–U 180°). That count leaves out Cs.", "Spin–orbit coupling changes the gap by at most a third, and on average narrows the direct gaps by under a third of the least one, so the bands are taken not to be inverted by it. Its band edges weren't searched for again with spin–orbit coupling, so its gap with that may be too wide.", "Its orders lie further apart than couplings of spins could put them, mostly by their fillings of the 5f orbitals, so the order is in doubt."]}, "run_times": {"relaxation_and_ground_state": ["The learned potential PET-OMat, first guess at the structure, which DFT may not use (20 atoms): 11 s on 4 vCPUs (AMD EPYC).", "r²SCAN+rVV10 single point (20 atoms, 3×3×3 k-mesh, spin-polarised): 65 s on 4 vCPUs (AMD EPYC).", "r²SCAN+rVV10 single point, 8 runs (spin-polarised): from 28 s (20 atoms, 4×4×4 k-mesh, light settings) to 3.5 min (20 atoms, 4×4×4 k-mesh) on 16 vCPUs, summing to 9.2 min.", "r²SCAN+rVV10 relaxation, 2 runs (20 atoms, spin-polarised): 50 s (4×4×4 k-mesh, 2 steps) and 64 s (32 k-points, 4 steps) on 16 vCPUs.", "r²SCAN+rVV10 single point (20 atoms, 4×4×4 k-mesh, light settings): 22 s on 4 vCPUs (Intel Xeon).", "r²SCAN+rVV10 single point (40 atoms, 32 k-points, spin-polarised, light settings): 24 s on 16 vCPUs (Intel Xeon).", "r²SCAN+rVV10 single point with band energies, 2 runs (40 atoms, 32 k-points, spin-polarised): 52 s (bands at 2 k-points) and 56 s (bands at 16 k-points) on 16 vCPUs (AMD EPYC).", "r²SCAN+rVV10 single point with band energies (40 atoms, 2×2×2 k-mesh, bands at 7 k-points, spin-polarised): 21 s on 16 vCPUs (AMD EPYC).", "r²SCAN+rVV10+SOC single point with band energies (40 atoms, 2×2×2 k-mesh, bands at 7 k-points): 65 s on 16 vCPUs (AMD EPYC).", "Together these used 4.1 vCPU-hours."]}}